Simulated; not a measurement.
{"formula": "SrZnSbI", "space_group": "R-3m", "property": "relaxed structure and formation energy", "method": {"name": "r²SCAN+rVV10", "program": "dft", "known_error": "On layered crystals in our tests, it missed measured formation enthalpies by 0.08 eV per atom and volumes by 1.9% on average. Its competing phases and elements may have used any of our builds. Put on one zero, their energies agreed within 0.13 meV per atom in nine of ten, but about one magnetic run in fifty ended in another state."}, "notes": ["The hull is built from a list of measured and predicted phases of these elements, in the same method. Most of those were relaxed by a learned potential and then loosely by DFT, which in a few left the potential's cell as it was.", "Our list of phases has no other structure of this formula, so none was compared.", "With spin–orbit coupling a gap in r²SCAN+rVV10 is usually too narrow, so it needn't be nearer the real one than the gap without."], "caution": "Some of these results are doubtful; see the notes after them.", "structure": {"cell": {"a": 4.534, "c": 44.695}, "sites": [["Sr", "6c", 0, 0, 0.0857], ["Zn", "6c", 0, 0, 0.3104], ["Sb", "6c", 0, 0, 0.3725], ["I", "6c", 0, 0, 0.2049]], "relaxed_in": "r²SCAN+rVV10", "before_relaxation": {"source": "a calculated one from the Alexandria database", "space_group": "R-3m", "cell": {"a": 4.615, "c": 47.357}, "sites": [["Sr", "6c", 0, 0, 0.0816], ["Zn", "6c", 0, 0, 0.3113], ["Sb", "6c", 0, 0, 0.3707], ["I", "6c", 0, 0, 0.2115]]}}, "values": {"formation_energy_eV_per_atom": -1.082, "energy_above_hull_meV_per_atom": 17, "cohesive_energy_eV_per_atom": 3.05, "band_gap_eV": 0.22, "gap_is_direct": true, "least_direct_gap_eV": 0.22, "density_g_per_cm3": 5.03, "volume_Å3_per_atom": 33.15, "magnetic_order": "none", "formation_energy_with_spin_orbit_eV_per_atom": -1.075, "band_gap_with_spin_orbit_eV": 0.0, "states_at_fermi_level_with_spin_orbit_per_eV_per_atom": 0.004, "dimensions_of_bonding": 2, "is_polar": false, "nearest_neighbours_Å": {"Zn–Sb": 2.72, "Sr–I": 3.24}, "neighbours": {"Sr": "3 I at 3.24 Å and 3 Sb at 3.34 Å", "Zn": "4 Sb (3 at 2.72 and 1 at 2.78 Å) and 3 Zn at 3.33 Å", "Sb": "4 Zn (3 at 2.72 and 1 at 2.78 Å) and 3 Sr at 3.34 Å", "I": "3 Sr at 3.24 Å [ISr₃ trigonal pyramid]"}, "shortest_distances_of_other_pairs_Å": {"Sr–Zn": 3.84}, "lowest_mixture_of_other_formulas": [{"formula": "SrZn2Sb2", "space_group": "P-3m1", "share_of_atoms": 0.625, "formation_energy_eV_per_atom": -0.593, "structure_is_from": "the Materials Project"}, {"formula": "SrI2", "space_group": "Pnma", "share_of_atoms": 0.375, "formation_energy_eV_per_atom": -1.944, "structure_is_from": "the Materials Project"}], "energy_above_that_mixture_meV_per_atom": 17}, "notes_on_the_results": {"notes": ["DFT reaches this structure both by itself and after a learned potential has taken the relaxation's first steps. No distortion of lower symmetry was looked for, except any that an order of spins or orbitals brings, so the crystal may be unstable against one.", "The values with spin–orbit coupling rest on a further run, with no atom moved. All the others leave it out. The states at the Fermi level that it has with the coupling are averaged over about 0.1 eV, and the mesh of k-points doesn't resolve so few.", "With a gap as narrow as this crystal's, r²SCAN+rVV10 can put the wrong valley lowest, as it does in Ge.", "Through its 3 I, Sr shares corners with 6 Sr (Sr–I–Sr 89°). That count leaves out Zn and Sb.", "The strongest bonds, judged by their lengths, form layers, and the shortest contact between those is I–I at 4.30 Å.", "The formation energy is relative to fcc Sr (ferromagnetic in r²SCAN+rVV10, unlike the real metal; the moments lower that metal by about 8 meV per Sr atom), hcp Zn, rhombohedral Sb and solid I₂.", "No moments survive from a start with parallel spins.", "The band gap is direct, at Γ. The conduction bands are as low at the zone-boundary point k = (0, 0, 1.5), to within 0.01 eV. Here k is in the reciprocal axes of the conventional cell.", "With spin–orbit coupling any gap is at most 0.03 eV.", "In r²SCAN+rVV10, a gap as narrow as this crystal's is often half the real one, or less."]}, "run_times": {"relaxation_and_ground_state": ["The learned potential PET-MAD, first guess at the structure, which DFT may not use (8 atoms): 14 s on 4 vCPUs (AMD EPYC).", "r²SCAN+rVV10 single point, 7 runs (8 atoms): from 6 s (64 k-points, light settings) to 18 s (49 k-points, spin-polarised) on 4 vCPUs (Intel Xeon), summing to 79 s.", "r²SCAN+rVV10 relaxation, 2 runs (8 atoms): 7 s (128 k-points, 2 steps) and 10 s (100 k-points, 6 steps) on 16 vCPUs (Intel Xeon).", "r²SCAN+rVV10 relaxation (8 atoms, 64 k-points, 6 steps): 23 s on 4 vCPUs (Intel Xeon).", "r²SCAN+rVV10 single point with band energies (8 atoms, 100 k-points, bands at 59 k-points): 7 s on 16 vCPUs (Intel Xeon).", "r²SCAN+rVV10 single point with band energies (8 atoms, 100 k-points, bands at 13 k-points): 12 s on 4 vCPUs (Intel Xeon).", "r²SCAN+rVV10+SOC single point with band energies (8 atoms, 64 k-points, bands at 6 k-points): 18 s on 16 vCPUs (Intel Xeon).", "r²SCAN+rVV10+SOC single point with density of states (8 atoms, 100 k-points, 800-point k-mesh for the density of states): 1.8 min on 16 vCPUs (Intel Xeon).", "Together these used 48 vCPU-minutes."]}}